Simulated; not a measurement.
{"formula": "Cu3OF5", "space_group": "P-1", "property": "band gap", "method": {"name": "HSE06, without phonons or spin–orbit coupling", "program": "dft", "known_error": "In our tests on nine magnetic oxides of copper, HSE06's gap was always wider than the measured one, by 1.4 eV on average."}, "notes": ["Whether the gap is direct is judged in the zone of the magnetic cell, which is twice as large as the crystal's primitive cell and folds its bands.", "HSE06 can hold up moments and open a false gap in a compound of more than divalent copper that is really a metal.", "The remaining notes are on the crystal's structure and ground state.", "r²SCAN can choose the wrong magnetic order, or give one to a crystal that really has none."], "values": {"band_gap_eV": 0.07, "gap_type": "direct", "least_direct_gap_eV": 0.07}, "structure": {"cell": {"a": 5.39, "b": 5.539, "c": 7.609, "alpha": 73.01, "beta": 71.76, "gamma": 70.72}, "sites": [["Cu", "1a", 0, 0, 0], ["Cu", "1b", 0, 0, 0.5], ["Cu", "2i", 0.3074, 0.3766, 0.1681], ["Cu", "2i", 0.3215, 0.3228, 0.6796], ["O", "2i", 0.0152, 0.6698, 0.1513], ["F", "2i", 0.0905, 0.1284, 0.2284], ["F", "2i", 0.2106, 0.2316, 0.4927], ["F", "2i", 0.318, 0.7152, 0.4854], ["F", "2i", 0.379, 0.915, 0.8462], ["F", "2i", 0.4509, 0.4209, 0.8519]], "relaxed_in": "r²SCAN", "starting_structure": "a calculated one from the Materials Project"}, "ground_state": {"method": "r²SCAN", "program": "dft", "energy_above_hull_meV_per_atom": 70, "band_gap_eV": 0.07, "magnetic_order": "antiferromagnetic"}, "run_times": {"this_property": ["HSE06 single point with band energies, 3 runs (36 atoms, 24 k-points, spin-polarised): from 1.8 min (bands at 7 k-points) to 2.1 min (bands at 6 k-points) on 32 vCPUs (Intel Xeon), summing to 5.7 min.", "PBEsol+U single point, 2 runs (36 atoms, 8 k-points, spin-polarised): 12 s each on 4 vCPUs (AMD EPYC).", "PBEsol+U search for the lowest filling of the orbitals (36 atoms, 8 k-points, spin-polarised, light settings): 2.7 min on 4 vCPUs (AMD EPYC).", "Together these used 3.3 vCPU-hours."]}}